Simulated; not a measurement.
{"formula": "BaF2", "space_group": "Pnma", "property": "orbital make-up of the electronic states", "method": {"name": "r²SCAN, with Löwdin's projections of the states", "program": "our DFT code", "known_error": "In our tests on 61 crystals, our DFT code and VASP agreed within 0.05 eV on a centre and 1 point on a share nine times in ten, but another choice of orbitals often changes a share by 10 to 60% of itself, and typically moves a centre by 0.1 eV, or by 0.3 for an early metal's d and 0.7 for a metal's p."}, "notes": ["Our DFT code projects the states on free atoms' orbitals, made orthogonal by Löwdin's method, and our own script averages over energy, so counts and shares are approximate.", "A shell's centre is the mean energy of the middle 80% of its filled states, over all its element's atoms, and its marks are the means around their 10% and 90% points. Its count includes its share of the bonds, so a formally empty shell has one too.", "What a shell has below the lowest energy that is counted, as in the 2s bands of N, O and F, is left out, so its count can be short.", "Energies are from the valence-band top, and states are counted down to −12 eV, or −17 for Ba 5p. A shell may have gaps between its marks, so its centre is a mean and needn't be a level. Weight in a distant band can pull a mark far out, and the centre too.", "The shares of the highest filled and the lowest empty state are means over any states that are degenerate with them. Those within 0.3 eV can differ, since a flatter band nearby can outweigh that state.", "The rest of the states lies in shells that aren't named, such as most elements' outer s, or in no orbital, as between the atoms. Most metals' empty p shells aren't projected on, so their neighbours' counts and shares take in part of that weight.", "The empty d shell of Ba is projected on for the shares, and not for the counts.", "The d shell of Ba is wide enough to take in part of the neighbours' states, so its weight in the filled states can be too high.", "These states are calculated without spin–orbit coupling, which would split Ba 5p.", "The remaining notes are on the crystal's structure and ground state.", "A real form can lie above another if it is made at high pressure or temperature. DFT can also misrank two forms, as r²SCAN puts rutile above anatase, and hcp Co above bcc.", "The gap of a halide in r²SCAN is typically 25 to 35% too narrow, by our tests."], "values": {"filled_shells": {"Ba 5p": {"electrons_per_atom": 5.9, "centre_eV": -8.31, "lower_mark_eV": -8.6, "upper_mark_eV": -6.9}, "F 2p": {"electrons_per_atom": 5.8, "centre_eV": -0.76, "lower_mark_eV": -1.5, "upper_mark_eV": -0.2}}, "shares_within_0.3_eV_of_the_valence_band_top_percent": {"F 2p": 95, "Ba 5d": 1, "the rest": 4}, "shares_within_0.3_eV_of_the_conduction_band_bottom_percent": {"Ba 5d": 84, "F 2p": 2, "the rest": 13}, "shares_of_the_highest_filled_state_percent": {"F 2p": 97, "the rest": 3}, "shares_of_the_lowest_empty_state_percent": {"Ba 5d": 87, "F 2p": 2, "the rest": 11}}, "structure": {"cell": {"a": 6.692, "b": 4.042, "c": 7.929}, "sites": [["Ba", "4c", 0.2492, 0.25, 0.1161], ["F", "4c", 0.3578, 0.25, 0.4308], ["F", "4c", 0.4699, 0.25, 0.8305]], "relaxed_in": "r²SCAN", "starting_structure": "a calculated one from the Materials Project"}, "ground_state": {"method": "r²SCAN", "program": "our DFT code", "energy_above_hull_meV_per_atom": 20, "magnetic_order": "none"}, "notes_on_the_results": {"notes": ["The highest energy at which Ba 5p holds most of the states is −7.90 eV, and the next band begins 6.00 eV above that.", "The remaining notes are on the crystal's structure and ground state.", "The crystal lies 20 meV per atom above another structure of this formula, a measured one (COD 9009004) in space group Fm-3m."]}, "run_times": {"this_property": ["Our DFT code, r²SCAN single point with density of states, 2 runs (12 atoms, 96 k-points, 882-point k-mesh for the density of states): 16 to 17 s each on 16 vCPUs (AMD EPYC).", "Of these, the runs added for the analysis of the shells (methods run: r²SCAN) used 4.3 vCPU-minutes.", "Of these, the runs added for the analysis of the band edges (methods run: r²SCAN) used 4.5 vCPU-minutes.", "A calculation may also rest on runs that weren't added for it."]}}